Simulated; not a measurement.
{"formula": "Ca2Pd3Sn2", "space_group": "R3m", "property": "electric field gradients and quadrupole couplings", "method": {"name": "r²SCAN", "program": "our DFT code", "known_error": "In our tests on 74 crystals, 83 quadrupole couplings of various elements lay typically 10% from the measured ones, and within 25% four times in five, though small ones can be far off."}, "notes": ["The gradients are for atoms at rest. Vzz is the tensor's principal value of largest size. A coupling is the size of eQVzz/h, for the isotope's tabulated quadrupole moment Q (Stone, IAEA, INDC(NDS)-0833, 2021). A site's number counts its element's sites in the structure's order.", "Spin–orbit coupling is left out, which can move the gradients at and beside Sn. In our tests it moved some heavy elements' by next to nothing, and Bi's in Bi₂Se₃ by over half."], "caution": "Some of these results are doubtful; see the notes after them.", "structure": {"cell": {"a": 4.732, "c": 23.132}, "sites": [["Ca", "3a", 0, 0, 0], ["Ca", "3a", 0, 0, 0.489], ["Pd", "3a", 0, 0, 0.1244], ["Pd", "3a", 0, 0, 0.6143], ["Pd", "3a", 0, 0, 0.8717], ["Sn", "3a", 0, 0, 0.2446], ["Sn", "3a", 0, 0, 0.7471]], "relaxed_in": "r²SCAN", "starting_structure": "a calculated one from the Open Quantum Materials Database"}, "values": {"sites": {"Ca1": {"Vzz_1e21_V_per_m2": -2.66, "asymmetry": 0.0, "Vzz_axis": "along c (towards a neighbouring Pd)", "isotope": "43Ca", "quadrupole_coupling_size_MHz": 2.63, "highest_NQR_line_MHz": 0.563}, "Ca2": {"Vzz_1e21_V_per_m2": 2.42, "asymmetry": 0.0, "Vzz_axis": "along c (towards a neighbouring Pd)", "isotope": "43Ca", "quadrupole_coupling_size_MHz": 2.39, "highest_NQR_line_MHz": 0.512}, "Pd1": {"Vzz_1e21_V_per_m2": 1.74, "asymmetry": 0.0, "isotope": "105Pd", "quadrupole_coupling_size_MHz": 27.8, "highest_NQR_line_MHz": 8.33}, "Pd2": {"Vzz_1e21_V_per_m2": -0.59, "asymmetry": 0.0, "isotope": "105Pd", "quadrupole_coupling_size_MHz": 9.49, "highest_NQR_line_MHz": 2.85}, "Pd3": {"Vzz_1e21_V_per_m2": 1.04, "asymmetry": 0.0, "isotope": "105Pd", "quadrupole_coupling_size_MHz": 16.6, "highest_NQR_line_MHz": 4.98}, "Sn1": {"Vzz_1e21_V_per_m2": 4.21, "asymmetry": 0.0}, "Sn2": {"Vzz_1e21_V_per_m2": -1.83, "asymmetry": 0.0}}}, "ground_state": {"method": "r²SCAN", "program": "our DFT code", "energy_above_hull_meV_per_atom": 81, "magnetic_order": "none"}, "notes_on_the_results": {"notes": ["The gradient at Pd1, Pd2 and Pd3 is what is left of large parts that cancel. In our repeats of gradients over 0.3 × 10²¹ V/m² that passed our other checks, our DFT code's and VASP's sizes differed by over a quarter at 3 of 36 sites of Pd and 12 of 55 of Pt.", "At Pd1, Pd2, Pd3, Sn1 and Sn2, a coarser mesh of k-points may change the gradient by up to a quarter, or by 0.04 × 10²¹ V/m² where it is small."]}, "run_times": {"this_property": ["Our DFT code, r²SCAN single point with electric field gradients (7 atoms, 2,916 k-points): 18 s on 16 vCPUs (AMD EPYC).", "Our DFT code, r²SCAN single point with electric field gradients (7 atoms, 1,372 k-points): 33 s on 4 vCPUs (AMD EPYC).", "Together these used 7.0 vCPU-minutes."]}}